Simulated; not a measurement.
{"formula": "Sc2PdO", "space_group": "C2/m", "property": "plasma frequency and Fermi velocity", "method": {"name": "r²SCAN", "program": "The DFT code and BoltzTraP2 26.3.1", "known_error": "In our tests on 28 metals, its plasma frequencies missed the measured ones by 13% in the median and were mostly too high, most of all in the magnets Fe and FeSn, at 1.7 and 2.6 times the measured."}, "notes": ["BoltzTraP2 interpolated the bands from 3162 irreducible k-points. The sums over the Fermi surface are at 300 K, without spin–orbit coupling. The plasma frequency is Drude's, unscreened. All electrons are taken to have one mean free path λ, which isn't calculated. Correlations that make electrons heavier are left out."], "values": {"plasma_frequency_eV": 2.78, "rms_fermi_velocity_1e5_m_per_s": 3.09, "resistivity_times_mean_free_path_1e-16_ohm_m2": 22.0, "lowest_plasma_frequency_eV": 1.95, "highest_plasma_frequency_eV": 3.45, "resistivity_times_mean_free_path_along_best_axis_1e-16_ohm_m2": 16.5, "resistivity_times_mean_free_path_along_worst_axis_1e-16_ohm_m2": 34.0}, "structure": {"cell": {"a": 13.271, "b": 3.352, "c": 6.511, "beta": 111.09}, "sites": [["Sc", "4i", 0.0194, 0, 0.2704], ["Sc", "4i", 0.2979, 0, 0.2711], ["Pd", "4i", 0.3828, 0, 0.9268], ["O", "4i", 0.1066, 0, 0.6029]], "relaxed_in": "r²SCAN", "starting_structure": "a calculated one from the Alexandria database"}, "ground_state": {"method": "r²SCAN", "program": "dft", "energy_above_hull_meV_per_atom": 102, "magnetic_order": "none"}, "notes_on_the_results": {"notes": ["The plasma frequency is 3.45 eV along b, 2.74 at 2° from a and 1.95 at 2° from the normal to the ab plane, with a root mean square of 2.78. On their own k-mesh, these sums have 0.52 states per eV and atom at the Fermi level.", "The resistivity times λ is 16.5 × 10⁻¹⁶ Ω m² along b, 21.5 along a and 34.0 normal to the ab plane, with a harmonic mean of 22.0."]}, "run_times": {"this_property": ["r²SCAN single point with band energies, 8 runs (8 atoms, 384 k-points): from 10 s (bands at 320 k-points) to 22 s (bands at 1,581 k-points) on 16 vCPUs (AMD EPYC), summing to 1.9 min.", "BoltzTraP2, band interpolation and Boltzmann transport, 4 runs (8 atoms, 4 bands): from 3 s (162 irreducible k-points) to 72 s (3,162 irreducible k-points) on 4 vCPUs (AMD EPYC), summing to 87 s.", "Together these used 36 vCPU-minutes."]}}